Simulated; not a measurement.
{"formula": "SrNbO3", "space_group": "Pm-3m", "property": "orbital make-up of the electronic states", "method": {"name": "r²SCAN, with Löwdin's projections of the states", "program": "our DFT code", "known_error": "In our tests on 61 crystals, our DFT code and VASP agreed within 0.05 eV on a centre and 1 point on a share nine times in ten, but another choice of orbitals often changes a share by 10 to 60% of itself, and typically moves a centre by 0.1 eV, or by 0.3 for an early metal's d and 0.7 for a metal's p."}, "notes": ["Our DFT code projects the states on free atoms' orbitals, made orthogonal by Löwdin's method, and our own script averages over energy, so counts and shares are approximate.", "A shell's centre is the mean energy of the middle 80% of its filled states, over all its element's atoms, and its marks are the means around their 10% and 90% points. Its count includes its share of the bonds, so a formally empty shell has one too.", "What a shell has below the lowest energy that is counted, as in the 2s bands of N, O and F, is left out, so its count can be short.", "Energies are from the Fermi level, and states are counted down to −12 eV. A shell may have gaps between its marks, so its centre is a mean and needn't be a level. Weight in a distant band can pull a mark far out, and the centre too.", "Densities of states are of both spins, and are converged to about 5%, except beside narrow peaks and in dips. Those at the Fermi level are averaged over about 0.1 eV, so beside a steep edge they take in its tail.", "The rest of the states lies in shells that aren't named, such as most elements' outer s, or in no orbital, as between the atoms. Most metals' empty p shells aren't projected on, so their neighbours' counts and shares take in part of that weight.", "The empty d shell of Sr is projected on for the shares, and not for the counts.", "The d shell of Sr is wide enough to take in part of the neighbours' states, so its weight at the Fermi level can be too high.", "The remaining notes are on the crystal's structure and ground state.", "A measured crystal that otherwise matches it is reported with a distortion to a lower symmetry, which the calculated one lacks."], "structure": {"cell": {"a": 4.038}, "sites": [["Sr", "1a", 0, 0, 0], ["Nb", "1b", 0.5, 0.5, 0.5], ["O", "3c", 0, 0.5, 0.5]], "relaxed_in": "r²SCAN", "starting_structure": "a calculated one from the Materials Project"}, "values": {"filled_shells": {"Nb 4d": {"electrons_per_atom": 3.0, "centre_eV": -5.6, "lower_mark_eV": -8.4, "upper_mark_eV": -0.3}, "O 2p": {"electrons_per_atom": 5.0, "centre_eV": -6.17, "lower_mark_eV": -8.1, "upper_mark_eV": -4.7}}, "states_at_the_fermi_level_per_eV_per_atom": 0.24, "mean_states_per_eV_per_atom_in_ranges_from_the_fermi_level": {"−1.5 to 0 eV": 0.13, "−0.3 to 0 eV": 0.23, "0 to 0.3 eV": 0.26, "0 to 1.5 eV": 0.45}, "shares_at_the_fermi_level_percent": {"Nb 4d": 81, "O 2p": 13, "Sr 4d": 4, "the rest": 2}, "states_at_the_fermi_level_per_eV_per_atom_of_its_element": {"Sr 4d": 0.046, "Nb 4d": 0.97, "O 2p": 0.053}}, "ground_state": {"method": "r²SCAN", "program": "our DFT code", "energy_above_hull_meV_per_atom": 4, "magnetic_order": "none"}, "notes_on_the_results": {"notes": ["Within 1.5 eV of the Fermi level the density of states, per eV and atom and averaged over about 0.1 eV, is highest (0.88) at +1.35 eV. Unaveraged, it is under 0.002, as in a gap or a very light band, from about −4.07 to −1.22 eV."]}, "run_times": {"this_property": ["Our DFT code, r²SCAN single point with density of states, 2 runs (5 atoms, 9×9×9 k-mesh, 16×16×16 k-mesh for the density of states): 8 to 11 s each on 4 vCPUs.", "Of these, the runs added for the analysis of the shells used 32 vCPU-seconds.", "Of these, the runs added for the analysis of the Fermi level used 44 vCPU-seconds."]}}